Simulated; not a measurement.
{"formula": "SrFeSi", "space_group": "P4/nmm", "property": "Bader charges", "method": {"name": "r²SCAN+rVV10, with Bader's analysis of the density", "program": "our DFT code", "known_error": "In our tests on over 100 crystals, our DFT code's and VASP's mean charges of an element differed by 0.01 e in the median, and by about 0.3 e at most, in perchlorates, where our DFT code's match a calculation with all the electrons."}, "notes": ["Sites are numbered by element in the order of the structure's list, and are given only where an element's atoms differ by 0.05 e or more.", "A range is over the atoms of one site, which the magnetic order or its distortion makes unlike.", "A Bader charge is not an oxidation state: in a salt it's usually smaller, and in an alloy it also counts how the atoms share the space.", "Our own script averages the atoms' charges, and gives any maximum of the density on a bond between two like atoms of a non-metal or metalloid to those atoms.", "Electrons between the atoms, as in an electride, count as an atom's unless the density has a maximum there.", "The remaining notes are on the crystal's structure and ground state.", "r²SCAN puts the magnetic metals Cr, Fe and Co too low in energy beside many of their compounds, so one that has been made can seem unstable, most of all where that element is among its competing phases.", "r²SCAN+rVV10 can give a metal moments that are too large, or that the real one lacks, and can choose the wrong order."], "caution": "The crystal's structure or ground state is in some doubt; see the notes after the results.", "structure": {"origin_choice": 2, "cell": {"a": 3.978, "c": 9.107}, "sites": [["Sr", "2c", 0.25, 0.25, 0.3034], ["Fe", "2a", 0.75, 0.25, 0], ["Si", "2c", 0.25, 0.25, 0.8592]], "relaxed_in": "r²SCAN+rVV10", "starting_structure": "a calculated one from the Alexandria database"}, "values": {"mean_charges_e": {"Sr": 1.21, "Fe": 0.01, "Si": -1.22}, "charges_of_unlike_sites_e": {"Si": {"from": -1.27, "to": -1.17}}, "mean_basin_volumes_Å3": {"Sr": 25.5, "Fe": 14.2, "Si": 32.3}}, "ground_state": {"method": "r²SCAN+rVV10", "program": "our DFT code", "energy_above_hull_meV_per_atom": 130, "magnetic_order": "antiferromagnetic"}, "notes_on_the_results": {"notes": ["The remaining notes are on the crystal's structure and ground state.", "In its magnetic order, a distortion strains the crystal by up to 1.9% and shifts atoms by up to 0.09 Å, which is averaged out in the structure that is given."]}, "run_times": {"this_property": ["Our DFT code, r²SCAN+rVV10 single point with Bader charges (24 atoms, 256 k-points, spin-polarised): 53 s on 16 vCPUs (AMD EPYC)."]}}